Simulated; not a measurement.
{"formula": "Ag3In", "space_group": "Pmm2", "property": "orbital make-up of the electronic states", "method": {"name": "r²SCAN, with Löwdin's projections of the states", "program": "our DFT code", "known_error": "In our tests on 61 crystals, our DFT code and VASP agreed within 0.05 eV on a centre and 1 point on a share nine times in ten, but another choice of orbitals often changes a share by 10 to 60% of itself, and typically moves a centre by 0.1 eV, or by 0.3 for an early metal's d and 0.7 for a metal's p."}, "notes": ["Our DFT code projects the states on free atoms' orbitals, made orthogonal by Löwdin's method, and our own script averages over energy, so counts and shares are approximate.", "A shell's centre is the mean energy of the middle 80% of its filled states, over all its element's atoms, and its marks are the means around their 10% and 90% points. Its count includes its share of the bonds, so a formally empty shell has one too.", "Energies are from the Fermi level, and states are counted down to −12 eV, or −17 for In 5s and In 5p. A shell may have gaps between its marks, so its centre is a mean and needn't be a level. Weight in a distant band can pull a mark far out, and the centre too.", "Densities of states are of both spins, and are converged to about 5%, except beside narrow peaks and in dips. Those at the Fermi level are averaged over about 0.1 eV, so beside a steep edge they take in its tail.", "These states are calculated without spin–orbit coupling, which would split In 5p."], "caution": "Some of these results are doubtful; see the notes after them.", "structure": {"cell": {"a": 3.125, "b": 4.763, "c": 4.959}, "sites": [["Ag", "1a", 0, 0, 0], ["Ag", "1b", 0, 0.5, 0.3584], ["Ag", "1c", 0.5, 0, 0.4952], ["In", "1d", 0.5, 0.5, 0.8595]], "relaxed_in": "r²SCAN", "starting_structure": "a calculated one from the Alexandria database"}, "values": {"filled_shells": {"Ag 4d": {"electrons_per_atom": 9.8, "centre_eV": -5.06, "lower_mark_eV": -6.2, "upper_mark_eV": -3.9}, "In 5s": {"electrons_per_atom": 1.3, "centre_eV": -6.06, "lower_mark_eV": -8.7, "upper_mark_eV": -1.3}, "In 5p": {"electrons_per_atom": 2.6, "centre_eV": -3.47, "lower_mark_eV": -6.9, "upper_mark_eV": -0.6}}, "states_at_the_fermi_level_per_eV_per_atom": 0.28, "mean_states_per_eV_per_atom_in_ranges_from_the_fermi_level": {"−1.5 to 0 eV": 0.27, "−0.3 to 0 eV": 0.29, "0 to 0.3 eV": 0.27, "0 to 1.5 eV": 0.26}, "shares_at_the_fermi_level_percent": {"In 5p": 35, "Ag 4d": 11, "In 5s": 8, "the rest": 46}, "states_at_the_fermi_level_per_eV_per_atom_of_its_element": {"Ag 4d": 0.041, "In 5s": 0.089, "In 5p": 0.39}}, "ground_state": {"method": "r²SCAN", "program": "our DFT code", "energy_above_hull_meV_per_atom": 23, "magnetic_order": "none"}, "notes_on_the_results": {"notes": ["Within 1.5 eV of the Fermi level the density of states, per eV and atom and averaged over about 0.1 eV, is highest (0.31) at −0.10 eV. Within 1.5 eV of the Fermi level it is lowest (0.24) at +1.30 eV.", "The rest of the states lies in shells that aren't named, such as most elements' outer s, or in no orbital, as between the atoms. At the Fermi level it is so large that the named shells are a poor description. Most metals' empty p shells aren't projected on, so their neighbours' counts and shares take in part of that weight.", "The remaining notes are on the crystal's structure and ground state.", "The crystal lies 23 meV per atom above another structure of this formula, one built by analogy with a form of Au₃In, in space group Pmmn.", "Another structure of this formula, a measured one (COD 1510013) in space group Pm-3m, lies 10 meV per atom below the crystal."]}, "run_times": {"this_property": ["Our DFT code, r²SCAN single point with density of states (4 atoms, 616 k-points, 3,822-point k-mesh for the density of states): 1.8 min on 4 vCPUs (Intel Xeon)."]}}